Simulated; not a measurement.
{"formula": "LuNiPb", "space_group": "P-62m", "property": "relaxed structure and formation energy", "method": {"name": "r²SCAN", "program": "dft", "known_error": "On alloys and other crystals with few anions or none in our tests, it missed measured formation enthalpies by 0.05 eV per atom and volumes by 1.5% on average. Its competing phases and elements may have used one too. Put on one zero, their energies agreed within 0.13 meV per atom in nine of ten, but about one magnetic run in fifty ended in another state."}, "notes": ["A learned potential took the relaxation's first steps, and DFT finished it. No distortion of lower symmetry was looked for, except any that an order of spins or orbitals brings, so the crystal may be unstable against one.", "The values with spin–orbit coupling rest on a further run, with no atom moved. All the others leave it out.", "The hull is built from a list of measured and predicted phases of these elements, in the same method. Most of those were relaxed by a learned potential and then loosely by DFT, which in a few left the potential's cell as it was.", "In our tests the cohesive energies of 22 transition metals missed by 0.4 eV per atom on average, and a compound carries its elements' errors in proportion.", "Without spin–orbit coupling, which lowers free atoms of Tl, Pb, Bi and Po, the cohesive energy is too high.", "The states at the Fermi level are averaged over about 0.1 eV.", "A label such as Ni1 counts that element's sites, in the structure's order.", "The formation energy is relative to hcp Lu (ferromagnetic in r²SCAN, unlike the real metal; the moments lower it by about 25 meV per atom), ferromagnetic fcc Ni and fcc Pb."], "values": {"formation_energy_eV_per_atom": -0.437, "energy_above_hull_meV_per_atom": 5, "cohesive_energy_eV_per_atom": 4.37, "band_gap_eV": 0.0, "states_at_fermi_level_per_eV_per_atom": 0.34, "unenhanced_sommerfeld_coefficient_mJ_per_K2_per_mol_of_atoms": 0.81, "density_g_per_cm3": 12.34, "volume_Å3_per_atom": 19.77, "magnetic_order": "none", "formation_energy_with_spin_orbit_eV_per_atom": -0.446, "band_gap_with_spin_orbit_eV": 0.0, "states_at_fermi_level_with_spin_orbit_per_eV_per_atom": 0.34, "dimensions_of_bonding": 3, "is_polar": false, "nearest_neighbours_Å": {"Ni–Pb": 2.73, "Lu–Ni": 2.94}, "neighbours": {"Lu": "5 Ni (4 at 2.94 and 1 at 2.97 Å) and 6 Pb (2 at 3.09 and 4 at 3.21 Å)", "Ni1": "6 Pb at 2.73 Å and 3 Lu at 2.97 Å", "Ni2": "3 Pb at 2.75 Å and 6 Lu at 2.94 Å", "Pb": "4 Ni (2 at 2.73 and 2 at 2.75 Å) and 6 Lu (2 at 3.09 and 4 at 3.21 Å)"}, "shortest_distances_of_other_pairs_Å": {"Pb–Pb": 3.47, "Lu–Lu": 3.71, "Ni–Ni": 3.71}, "lowest_mixture_of_other_formulas": [{"formula": "Lu2Ni2Pb", "space_group": "Cmmm", "share_of_atoms": 0.833, "formation_energy_eV_per_atom": -0.518, "structure_is_by_analogy": true}, {"formula": "Pb", "share_of_atoms": 0.167}], "energy_above_that_mixture_meV_per_atom": -5}, "structure": {"cell": {"a": 7.447, "c": 3.705}, "sites": [["Lu", "3f", 0.3984, 0, 0], ["Ni", "1a", 0, 0, 0], ["Ni", "2d", "1/3", "2/3", 0.5], ["Pb", "3g", 0.7312, 0, 0.5]], "relaxed_in": "r²SCAN", "before_relaxation": {"source": "a calculated one from the Materials Project", "space_group": "P-62m", "cell": {"a": 7.368, "c": 3.783}, "sites": [["Lu", "3f", 0.4017, 0, 0], ["Ni", "1a", 0, 0, 0], ["Ni", "2d", "1/3", "2/3", 0.5], ["Pb", "3g", 0.7335, 0, 0.5]]}}, "notes_on_the_results": {"notes": ["The crystal lies 5 meV per atom above another structure of this formula, one from our own calculations in space group F-43m. That structure has a formation energy of −0.442 eV per atom and 21.6 Å³ per atom, and is listed with 3 atoms in its primitive cell. On its own mesh of k-points, that structure's gap is zero in r²SCAN.", "The relaxed crystal is itself among the listed phases, one from the Materials Project, and the Materials Project or the COD lists a sample in its space group.", "No lower state came from starting with parallel spins."]}, "run_times": {"relaxation_and_ground_state": ["r²SCAN single point, 5 runs (9 atoms): from 14 s (225 k-points, light settings) to 33 s (637 k-points) on 4 vCPUs (AMD EPYC), summing to 1.9 min.", "r²SCAN relaxation (9 atoms, 250 k-points, 6 steps): 35 s on 4 vCPUs (AMD EPYC).", "r²SCAN relaxation (9 atoms, 637 k-points, 6 steps): 26 s on 16 vCPUs (AMD EPYC).", "r²SCAN single point with band energies (9 atoms, 297 k-points, bands at 132 k-points): 19 s on 16 vCPUs (AMD EPYC).", "r²SCAN single point with density of states (9 atoms, 128 k-points, 1,024-point k-mesh for the density of states): 35 s on 4 vCPUs (AMD EPYC).", "r²SCAN+SOC single point with density of states (9 atoms, 128 k-points, 1,024-point k-mesh for the density of states): 42 s on 16 vCPUs (AMD EPYC).", "Together these used 36 vCPU-minutes."]}}